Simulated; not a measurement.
{"formula": "C18H10FeN4", "space_group": "P-1", "property": "electric field gradients and quadrupole couplings", "method": {"name": "r²SCAN+rVV10", "program": "dft", "known_error": "In our tests on 74 crystals, 83 quadrupole couplings of various elements lay typically 10% from the measured ones, and within 25% four times in five, though small ones can be far off."}, "notes": ["The gradients are for atoms at rest. Vzz is the tensor's principal value of largest size. A coupling is the size of eQVzz/h, for the isotope's tabulated quadrupole moment Q (Stone, IAEA, INDC(NDS)-0833, 2021). A site's number counts its element's sites in the structure's order.", "Our tests had no ²H, and no ¹⁴N in a molecule. Where water or a CH₃, NH₃ or NH₄ group turns, a measured coupling is an average, and can be far smaller."], "caution": "Some of these results are doubtful; see the notes after them.", "values": {"sites": {"Fe": {"Vzz_1e21_V_per_m2": 9.39, "asymmetry": 0.54}, "C1": {"Vzz_1e21_V_per_m2": 1.7, "asymmetry": 0.88}, "C2": {"Vzz_1e21_V_per_m2": 1.52, "asymmetry": 0.78}, "C3": {"Vzz_1e21_V_per_m2": 3.05, "asymmetry": 0.25}, "C4": {"Vzz_1e21_V_per_m2": -3.2, "asymmetry": 0.06}, "C5": {"Vzz_1e21_V_per_m2": 1.24, "asymmetry": 0.58}, "C6": {"Vzz_1e21_V_per_m2": 2.35, "asymmetry": 0.29}, "C7": {"Vzz_1e21_V_per_m2": 2.3, "asymmetry": 0.31}, "C8": {"Vzz_1e21_V_per_m2": -3.19, "asymmetry": 0.07}, "C9": {"Vzz_1e21_V_per_m2": 4.36, "asymmetry": 0.34}, "C10": {"Vzz_1e21_V_per_m2": -3.11, "asymmetry": 0.04}, "C11": {"Vzz_1e21_V_per_m2": 2.43, "asymmetry": 0.21}, "C12": {"Vzz_1e21_V_per_m2": 2.21, "asymmetry": 0.29}, "C13": {"Vzz_1e21_V_per_m2": 2.51, "asymmetry": 0.35}, "C14": {"Vzz_1e21_V_per_m2": 1.74, "asymmetry": 0.75}, "C15": {"Vzz_1e21_V_per_m2": 1.38, "asymmetry": 0.63}, "C16": {"Vzz_1e21_V_per_m2": -3.09, "asymmetry": 0.02}, "C17": {"Vzz_1e21_V_per_m2": 1.95, "asymmetry": 0.23}, "C18": {"Vzz_1e21_V_per_m2": 2.24, "asymmetry": 0.41}, "N1": {"Vzz_1e21_V_per_m2": -7.9, "asymmetry": 0.32, "Vzz_axis": "towards a neighbouring C", "isotope": "14N", "quadrupole_coupling_size_MHz": 3.9, "highest_NQR_line_MHz": 3.24}, "N2": {"Vzz_1e21_V_per_m2": -8.51, "asymmetry": 0.14, "Vzz_axis": "towards a neighbouring C", "isotope": "14N", "quadrupole_coupling_size_MHz": 4.21, "highest_NQR_line_MHz": 3.3}, "N3": {"Vzz_1e21_V_per_m2": -8.16, "asymmetry": 0.25, "Vzz_axis": "towards a neighbouring C", "isotope": "14N", "quadrupole_coupling_size_MHz": 4.03, "highest_NQR_line_MHz": 3.27}, "N4": {"Vzz_1e21_V_per_m2": -8.26, "asymmetry": 0.13, "Vzz_axis": "towards a neighbouring C", "isotope": "14N", "quadrupole_coupling_size_MHz": 4.08, "highest_NQR_line_MHz": 3.19}, "H1": {"Vzz_1e21_V_per_m2": 2.99, "asymmetry": 0.04, "isotope": "2H", "quadrupole_coupling_size_MHz": 0.207, "highest_NQR_line_MHz": 0.157}, "H2": {"Vzz_1e21_V_per_m2": 2.91, "asymmetry": 0.06, "isotope": "2H", "quadrupole_coupling_size_MHz": 0.201, "highest_NQR_line_MHz": 0.154}, "H3": {"Vzz_1e21_V_per_m2": 2.94, "asymmetry": 0.07, "isotope": "2H", "quadrupole_coupling_size_MHz": 0.203, "highest_NQR_line_MHz": 0.156}, "H4": {"Vzz_1e21_V_per_m2": 2.93, "asymmetry": 0.04, "isotope": "2H", "quadrupole_coupling_size_MHz": 0.203, "highest_NQR_line_MHz": 0.154}, "H5": {"Vzz_1e21_V_per_m2": 2.9, "asymmetry": 0.06, "isotope": "2H", "quadrupole_coupling_size_MHz": 0.2, "highest_NQR_line_MHz": 0.153}, "H6": {"Vzz_1e21_V_per_m2": 2.59, "asymmetry": 0.07, "isotope": "2H", "quadrupole_coupling_size_MHz": 0.179, "highest_NQR_line_MHz": 0.137}, "H7": {"Vzz_1e21_V_per_m2": 2.9, "asymmetry": 0.05, "isotope": "2H", "quadrupole_coupling_size_MHz": 0.201, "highest_NQR_line_MHz": 0.153}, "H8": {"Vzz_1e21_V_per_m2": 2.93, "asymmetry": 0.08, "isotope": "2H", "quadrupole_coupling_size_MHz": 0.203, "highest_NQR_line_MHz": 0.156}, "H9": {"Vzz_1e21_V_per_m2": 2.97, "asymmetry": 0.05, "isotope": "2H", "quadrupole_coupling_size_MHz": 0.205, "highest_NQR_line_MHz": 0.157}, "H10": {"Vzz_1e21_V_per_m2": 2.97, "asymmetry": 0.06, "isotope": "2H", "quadrupole_coupling_size_MHz": 0.206, "highest_NQR_line_MHz": 0.157}}}, "structure": {"cell": {"a": 8.411, "b": 9.53, "c": 9.693, "alpha": 71.72, "beta": 91.19, "gamma": 74.31}, "sites": [["Fe", "2i", 0.2258, 0.386, 0.3351], ["C", "2i", 0.0126, 0.5002, 0.1978], ["C", "2i", 0.0749, 0.7967, 0.8236], ["C", "2i", 0.077, 0.2337, 0.1571], ["C", "2i", 0.1062, 0.9287, 0.842], ["C", "2i", 0.1109, 0.3742, 0.1546], ["C", "2i", 0.1097, 0.6025, 0.1922], ["C", "2i", 0.1673, 0.3175, 0.5455], ["C", "2i", 0.2177, 0.6924, 0.7992], ["C", "2i", 0.2147, 0.1214, 0.1254], ["C", "2i", 0.2128, 0.8974, 0.3354], ["C", "2i", 0.2562, 0.1868, 0.509], ["C", "2i", 0.2689, 0.4185, 0.5286], ["C", "2i", 0.2678, 0.5415, 0.1504], ["C", "2i", 0.2717, 0.4005, 0.1292], ["C", "2i", 0.2762, 0.9696, 0.2053], ["C", "2i", 0.4116, 0.875, 0.1589], ["C", "2i", 0.4128, 0.2068, 0.4679], ["C", "2i", 0.4207, 0.3501, 0.4808], ["N", "2i", 0.1384, 0.0337, 0.8586], ["N", "2i", 0.1594, 0.8398, 0.4402], ["N", "2i", 0.3381, 0.6105, 0.78], ["N", "2i", 0.4803, 0.1996, 0.8823], ["H", "2i", 0.043, 0.3378, 0.5764], ["H", "2i", 0.0684, 0.7084, 0.2173], ["H", "2i", 0.1126, 0.483, 0.7736], ["H", "2i", 0.2085, 0.0927, 0.5074], ["H", "2i", 0.2353, 0.5292, 0.5453], ["H", "2i", 0.2775, 0.1649, 0.0314], ["H", "2i", 0.3716, 0.5887, 0.1424], ["H", "2i", 0.376, 0.3278, 0.097], ["H", "2i", 0.507, 0.1309, 0.4289], ["H", "2i", 0.4792, 0.5999, 0.5495]], "relaxed_in": "r²SCAN+rVV10", "starting_structure": "a measured one from the Crystallography Open Database"}, "ground_state": {"method": "r²SCAN+rVV10", "program": "dft", "energy_above_hull_meV_per_atom": 375, "magnetic_order": "none"}, "notes_on_the_results": {"notes": ["By Löwdin's projections, N2's p orbital along the axis of Vzz holds 1.49 electrons, and the two across it 1.08 each on average; N3's p orbital along the axis of Vzz holds 1.49 electrons, and the two across it 1.10 each on average; N4's p orbital along the axis of Vzz holds 1.49 electrons, and the two across it 1.09 each on average. These counts move charge from anions to cations, so they compare only between sites with like neighbours, and to about 0.03 electron. In our tests such counts followed large changes of a gradient, but not always those of about 10%.", "Where the asymmetry is near 1, Vzz's sign and axis say little.", "The remaining notes are on the crystal's structure and ground state.", "Its volume ends 8% smaller than in the measured structure from which it began. The calculation leaves out thermal and zero-point expansion.", "In our tests on crystals of molecules, so narrow a gap in r²SCAN+rVV10 was typically 40 to 50% narrower than HSE06's."]}, "run_times": {"this_property": ["r²SCAN+rVV10 single point with electric field gradients (66 atoms, 60 k-points): 50 s on 16 vCPUs (Intel Xeon).", "r²SCAN+rVV10 single point (66 atoms, 60 k-points): 76 s on 16 vCPUs (Intel Xeon).", "Together these used 34 vCPU-minutes."]}}